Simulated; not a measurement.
{"formula": "Ru5GaAl6", "space_group": "Immm", "property": "electric field gradients and quadrupole couplings", "method": {"name": "r²SCAN", "program": "dft", "known_error": "In our tests on 74 crystals, 83 quadrupole couplings of various elements lay typically 10% from the measured ones, and within 25% four times in five, though small ones can be far off."}, "notes": ["The gradients are for atoms at rest. Vzz is the tensor's principal value of largest size. A coupling is the size of eQVzz/h, for the isotope's tabulated quadrupole moment Q (Stone, IAEA, INDC(NDS)-0833, 2021). A site's number counts its element's sites in the structure's order."], "caution": "Some of these results are doubtful; see the notes after them.", "values": {"sites": {"Ru1": {"Vzz_1e21_V_per_m2": 11.5, "asymmetry": 0.07, "isotope": "101Ru", "quadrupole_coupling_size_MHz": 128, "highest_NQR_line_MHz": 38.4}, "Ru2": {"Vzz_1e21_V_per_m2": 3.63, "asymmetry": 0.01, "isotope": "101Ru", "quadrupole_coupling_size_MHz": 40.3, "highest_NQR_line_MHz": 12.1}, "Ru3": {"Vzz_1e21_V_per_m2": 2.32, "asymmetry": 0.43, "isotope": "101Ru", "quadrupole_coupling_size_MHz": 25.8, "highest_NQR_line_MHz": 7.48}, "Ga": {"Vzz_1e21_V_per_m2": 6.76, "asymmetry": 0.63, "isotope": "69Ga", "quadrupole_coupling_size_MHz": 27.9, "highest_NQR_line_MHz": 14.9}, "Al1": {"Vzz_1e21_V_per_m2": 1.49, "asymmetry": 0.42, "Vzz_axis": "along a", "isotope": "27Al", "quadrupole_coupling_size_MHz": 5.27, "highest_NQR_line_MHz": 1.53}, "Al2": {"Vzz_1e21_V_per_m2": 1.57, "asymmetry": 0.29, "Vzz_axis": "along its bonds to Ga and Ru", "isotope": "27Al", "quadrupole_coupling_size_MHz": 5.58, "highest_NQR_line_MHz": 1.65}}}, "structure": {"cell": {"a": 4.217, "b": 6.19, "c": 12.399}, "sites": [["Ru", "2a", 0, 0, 0], ["Ru", "4i", 0, 0, 0.3536], ["Ru", "4j", 0.5, 0, 0.1716], ["Ga", "2d", 0.5, 0, 0.5], ["Al", "4h", 0, 0.2844, 0.5], ["Al", "8l", 0, 0.2323, 0.1748]], "relaxed_in": "r²SCAN", "starting_structure": "a calculated one from the Alexandria database"}, "ground_state": {"method": "r²SCAN", "program": "dft", "energy_above_hull_meV_per_atom": 8, "magnetic_order": "none"}, "notes_on_the_results": {"notes": ["By Löwdin's projections, Al1's p orbital along the axis of Vzz holds 0.64 electrons, and the two across it 0.71 each on average; Al2's p orbital along the axis of Vzz holds 0.66 electrons, and the two across it 0.72 each on average. These counts move charge from anions to cations, so they compare only between sites with like neighbours, and to about 0.03 electron. In our tests an imbalance of under 0.2 electron followed the gradient poorly.", "At Ru1, Ru2, Ru3 and Ga, a coarser mesh of k-points may change the gradient by up to a quarter, or by 0.04 × 10²¹ V/m² where it is small."]}, "run_times": {"this_property": ["r²SCAN single point with electric field gradients (12 atoms, 1,280 k-points): 14 s on 16 vCPUs (AMD EPYC).", "r²SCAN single point with electric field gradients (12 atoms, 540 k-points): 25 s on 4 vCPUs (AMD EPYC).", "r²SCAN single point (12 atoms, 540 k-points): 32 s on 4 vCPUs (AMD EPYC).", "Together these used 7.5 vCPU-minutes."]}}